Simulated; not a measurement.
{"formula": "GeO2", "space_group": "P4_2/mnm", "property": "a dopant's or impurity's charge states, levels and formation energy", "of": {"defect": "F on O's site"}, "series": ["Guests on O's site in GeO2 (P4_2/mnm)", "F on O's site in different crystals"], "results": {"r²SCAN": {"method": {"name": "r²SCAN supercell at one k-point, searched from several starting structures in PBEsol, corrected for its size, and set against HSE06's band edges, with the energies of the states that are stable or nearly so from a larger supercell of 234 atoms", "program": "VASP 6.6.1 for the supercells and the alignment of the band edges, and our DFT code for the host's permittivities, gap in HSE06 and competing phases, with our own scripts for the search, the relaxations and the size correction", "known_error": "As it's run here, 16 levels of single donors were 0.12 eV from measured ones on average, or 39% of their mean depth. It gave no value for 4 more, which may be the harder ones. The tests of the method as it's run here weren't blind: the calculation, and our rules for which values count, were refined after results on those cases had been seen, though nothing was fitted to them. With earlier builds and no larger supercell, a blind test missed our pass mark on 20 donors, whose depths were 0.15 eV from measured ones on average (75% of the mean depth). Formation energies were checked only for 8 interstitial 3d metals in Si, and were 0.43 eV (16%) from measured ones on average, and mostly too low.", "formation_energies": "They are VASP's, all lowered by 0.12 eV, which is our DFT code's difference from it on single points at a charge of +1, each with its own elements. That is because VASP's PAW files here are lighter."}, "values": {"host_band_gap_in_HSE06_eV": 3.76, "stable_charges": [1, 0], "further_charges_may_be_stable": true, "transition_levels": [{"charges": "+1/0", "rests_on": "a hydrogen-like model with r²SCAN's band mass", "above_valence_band_eV": 3.73, "below_conduction_band_eV": 0.02, "kind": "shallow donor"}], "formation_energy_with_fermi_level_at_valence_band_top_eV": {"+1": -2.24, "0": 1.5}, "formation_energy_with_fermi_level_in_mid_gap_eV": -0.36, "growth_for_these_energies": {"favours_the_defect": "most", "chemical_potentials_from_elements_at_0_K_eV": {"F": -3.29, "O": -2.73}, "in_equilibrium_with": ["elemental Ge", "solid Ge₅F₁₂ from the Materials Project"]}}, "bader_charges": {"method": "Bader's partition of r²SCAN's density in our DFT code, on VASP's structures and spins, in units of e. They are usually much smaller than formal charges.", "by_the_cell's_charge": {"+1": {"guest": -0.77, "atom_that_it_replaces": -1.3, "nearest_neighbours": [{"element": "Ge", "count": 3, "mean_charge": 2.61, "in_the_perfect_crystal": 2.61}, {"element": "O", "count": 1, "mean_charge": -1.29, "in_the_perfect_crystal": -1.3}]}}}, "second_code": {"method": "Our DFT code repeated the stable states in r²SCAN as single points on VASP's structures and spins, with its own PAW files and its own energies of the elements. It then searched each for a lower electronic state, with the spin free and the atoms held. The structures, the band edges, any change in a larger supercell and any hydrogen-like estimate are taken from the first calculation, so those aren't checked.", "formation_energy_from_the_elements_in_mid_gap": {"VASP_eV": -0.8, "dft_eV": -0.92, "difference_as_percent": -14.4}, "search_by_charge": {"+1": "It found no state more than 0.05 eV lower."}}}, "HSE06": {"method": {"name": "HSE06 supercell at one k-point, with the atoms relaxed from where r²SCAN left them after a search in PBEsol, and corrected for its size, with r²SCAN's changes of energy in a larger supercell of 234 atoms", "program": "Our DFT code, after the semilocal runs in VASP 6.6.1, with our own scripts for the search, the relaxations and the size correction", "known_error": "As it's run here, 19 levels of single donors were 0.10 eV from measured ones on average, or 32% of their mean depth. It gave no value for 1 more, which may be the harder ones. The tests of the method as it's run here weren't blind: the calculation, and our rules for which values count, were refined after results on those cases had been seen, though nothing was fitted to them. With an earlier build of VASP, no larger supercell and the atoms held, a blind test missed our pass mark on 20 donors, whose depths were 0.13 eV from measured ones on average (59% of the mean depth)."}, "values": {"host_band_gap_eV": 3.78, "stable_charges": [1, 0], "further_charges_may_be_stable": true, "transition_levels": [{"charges": "+1/0", "rests_on": "a hydrogen-like model with r²SCAN's band mass", "above_valence_band_eV": 3.75, "below_conduction_band_eV": 0.02, "kind": "shallow donor"}]}}, "DD-RSH-CAM": {"method": {"name": "DD-RSH-CAM supercell at one k-point, with the atoms relaxed from where r²SCAN left them after a search in PBEsol, and corrected for its size, with r²SCAN's changes of energy in a larger supercell of 234 atoms", "program": "Our DFT code, after the semilocal runs in VASP 6.6.1, with our own scripts for the search, the relaxations and the size correction", "known_error": "As it's run here, 20 levels of single donors were 0.15 eV from measured ones on average, or 50% of their mean depth, and mostly too deep. The tests of the method as it's run here weren't blind: the calculation, and our rules for which values count, were refined after results on those cases had been seen, though nothing was fitted to them. With an earlier build of VASP, no larger supercell and the atoms held, a blind test missed our pass mark on 17 donors, whose depths were 0.19 eV from measured ones on average (79% of the mean depth)."}, "values": {"host_band_gap_eV": 5.19, "stable_charges": [1, 0], "further_charges_may_be_stable": true, "transition_levels": [{"charges": "+1/0", "rests_on": "a hydrogen-like model with r²SCAN's band mass", "above_valence_band_eV": 5.17, "below_conduction_band_eV": 0.02, "kind": "shallow donor"}]}}}, "agreement": "The functionals r²SCAN, HSE06 and DD-RSH-CAM agree that this defect can turn positive (a donor level), and that it is stable at a charge of +1 and 0. A level counts here however deep it is, and needn't dope the crystal. Further charges may be stable in each. The one level that can be compared is (+1/0): r²SCAN, HSE06 and DD-RSH-CAM make it shallow by the same hydrogen-like model, and differ by 1% of the gap. These results aren't independent: the hybrids start from r²SCAN's structures and spins, or from each other's, and try no other charge, and r²SCAN takes HSE06's band edges.", "formation_energy_from_the_elements_in_mid_gap": {"about": "The guest comes from its element at 0 K, and any atom that it replaces returns to its own, so no compound limits their chemical potentials. The Fermi level is in the middle of HSE06's gap, and each method has its own lowest charge there. The elements have r²SCAN's structures and magnetic orders in each method, but for weak moments and moves worth under 0.05 eV, and any change that r²SCAN found in a larger supercell is added in each. Unless it's noted otherwise, the r²SCAN and rev-vdW-DF2 values are VASP's, shifted by our DFT code's difference from it on single points in r²SCAN. The HSE06 value comes from the same code and supercells as its levels, with no dispersion forces. The rev-vdW-DF2 value comes from single points in VASP on r²SCAN's structures and spins, at each charge within 0.5 eV of the lowest in r²SCAN. HSE06's and rev-vdW-DF2's formation energies haven't been checked against measurements.", "r²SCAN": {"program": "VASP, shifted towards our DFT code", "charge": 1, "energy_eV": -0.92}, "HSE06": {"program": "our DFT code", "charge": 1, "energy_eV": -0.93, "by_charge_with_fermi_level_at_valence_band_top_eV": {"+1": -2.82}}, "rev-vdW-DF2": {"program": "VASP, shifted towards our DFT code", "charge": 1, "energy_eV": -0.83}, "agreement": {"on_the_sign": "they agree", "spread_eV": 0.1, "spread_as_percent_of_the_mean_size": 11}}, "explaining_quantities": {"about": "These are for the first supercell, and the charges that came out stable, except those whose energy is only an estimate. Each functional relaxes from the last one's structure, and stops once it's predicted to gain under 8 meV more (16 in r²SCAN, after its first step), so distances may be a few hundredths of an Å off its own minimum, or still the last one's. One k-point can split bonds that should be equal, by as much as 6% for a soft centre in a narrow gap, and so a splitting of that size doesn't show a real distortion. A guest's move off its site may be false too. Orbitals are Kohn–Sham ones at the supercell's one k-point, which misses the band edges, and count from that functional's own valence-band top with no correction for the cell's charge, so they aren't transition levels. The nearest atoms needn't all be bonded.", "host_band_edges_on_r²SCAN's_structure_with_the_mean_potentials_aligned": {"r²SCAN": {"valence_band_top_eV": 0.0, "conduction_band_bottom_eV": 2.48}, "HSE06": {"valence_band_top_eV": -0.94, "conduction_band_bottom_eV": 2.82}}, "host_static_permittivity_in_r²SCAN_principal_values": [10.5, 14.3, 14.3], "r²SCAN": {"moments_and_shares": "within VASP's atomic spheres", "nearest_atoms_of_the_replaced_atom_Å": {"Ge": [1.88, 1.88, 1.9]}, "by_charge": {"+1": {"no_atom_moved_in_this_functional": true, "nearest_atoms_Å": {"Ge": [2.01, 2.02, 2.05], "O": [2.41]}, "guest_off_its_site_Å": 0.02, "largest_move_of_a_host_atom_Å": 0.16, "the_cell's_moment_μB": 0, "highest_filled_orbital": {"eV": -0.22, "percent_on_the_guest": 0}, "lowest_empty_orbital": {"eV": 3.38, "percent_on_the_guest": 1}}}}, "HSE06": {"moments_and_shares": "Hirshfeld's and Voronoi's, in our DFT code", "nearest_atoms_of_the_replaced_atom_Å": {"Ge": [1.88, 1.88, 1.91]}, "by_charge": {"+1": {"nearest_atoms_Å": {"Ge": [2.01, 2.02, 2.07], "O": [2.39]}, "guest_off_its_site_Å": 0.02, "largest_move_of_a_host_atom_Å": 0.18, "the_cell's_moment_μB": 0, "highest_filled_orbital": {"eV": -0.23, "percent_on_the_guest": 0}, "lowest_empty_orbital": {"eV": 4.75, "percent_on_the_guest": 1}}}}, "DD-RSH-CAM": {"moments_and_shares": "Hirshfeld's and Voronoi's, in our DFT code", "nearest_atoms_of_the_replaced_atom_Å": {"Ge": [1.87, 1.87, 1.92]}, "by_charge": {"+1": {"nearest_atoms_Å": {"Ge": [2.01, 2.02, 2.08], "O": [2.38]}, "guest_off_its_site_Å": 0.01, "largest_move_of_a_host_atom_Å": 0.18, "the_cell's_moment_μB": 0, "highest_filled_orbital": {"eV": -0.23, "percent_on_the_guest": 0}, "lowest_empty_orbital": {"eV": 6.28, "percent_on_the_guest": 1}}}}}, "structure": {"host": {"relaxed_in": "r²SCAN", "relaxed_by": "our DFT code", "cell": {"a": 4.412, "c": 2.87}, "sites": [["Ge", "2a", 0, 0, 0], ["O", "4f", 0.3061, 0.3061, 0]], "starting_structure": "a measured one from the Crystallography Open Database"}, "defect_in_r²SCAN": {"supercell_vectors_Å": [[0.0, 8.823, -5.74], [8.823, 0.0, -5.74], [-8.823, 0.0, -5.74]], "the_16_nearest_atoms_from_the_guest_by_charge_Å": {"+1": [["Ge", 0.94, 0.94, -1.5], ["Ge", 0.94, 0.95, 1.51], ["Ge", -1.45, -1.45, 0.0], ["O", 1.71, 1.71, 0.01], ["O", -0.47, -2.17, -1.41], ["O", -2.18, -0.47, -1.41], ["O", -0.47, -2.17, 1.42], ["O", -2.17, -0.47, 1.42], ["O", 2.19, -0.47, -1.42], ["O", -0.47, 2.19, -1.42], ["O", 2.19, -0.47, 1.43], ["O", -0.47, 2.19, 1.43], ["O", 0.02, 0.03, -2.85], ["O", 0.03, 0.03, 2.86], ["O", 1.73, -2.67, 0.0], ["O", -2.68, 1.73, 0.0]]}}}, "notes": {"on all the methods": ["Charges from +1 to −1 were calculated, in a supercell of 96 atoms whose images lie 10.5 Å apart. There, at one mean-value k-point, away from Γ, VASP relaxed 14 defect structures with PBEsol, and then, with r²SCAN, the best at each charge that the defect held. A relaxation stops, often at its first step in the second functional, once it is predicted to gain under 4 meV more in the first or 8 meV in the second (16 after its first step), and that gain is counted. One that runs out of steps may have up to 50 meV left. The size correction (after Kumagai and Oba) uses a static permittivity of 10.5 to 14.3 by axis. Of the structures in PBEsol, 4 began from random distortions, at a charge of +1. Where PBEsol left other forms near the best there, the lowest few were relaxed in r²SCAN too. That stage found no clearly lower state that is counted.", "At a charge of −1 the extra electrons spread widely from each of the search's usual starting structures that settled in PBEsol, whose conduction band lies too low. So four distorted starting structures were relaxed again at a k-point where that band lies 0.81 eV higher. None gave a settled structure with those electrons localised in the gap. A DX centre isn't ruled out.", "Only the nearest neighbours are listed, so longer bonds may be left out.", "Every value leaves out spin–orbit coupling, which in r²SCAN hardly changes the host's gap.", "The host was relaxed with its symmetry kept. On a coarser k-mesh that both codes took, VASP's gap with the supercell's PAW files differs from our DFT code's in HSE06 by −0.042 eV (−1.1%), and in DD-RSH-CAM by −0.134 eV (−2.6%). The conduction-band bottom is set by our DFT code's gap, so depths below it from VASP's cells would change by as much against VASP's own.", "DD-RSH-CAM's share of exact exchange comes from the electronic permittivity in r²SCAN, and wasn't made self-consistent. Fitted to the screening in the random-phase approximation on r²SCAN's bands, its inverse range is 1.53 Å⁻¹.", "The search can still miss a lower structure. In 91 settled defects of a random sample, twelve further random starting structures at each charge that they held lowered the least energy at some Fermi level by over 0.1 eV in 11, in r²SCAN's first supercell. The median of those falls was 0.4 eV (17% of the gap), and the largest 1.9 eV. Counting unstable charges too, 27 of 424 states fell by over 0.1 eV. This record's values include no such further random structures.", "To scale any error here, 0.1 eV is 2.7% of this crystal's gap in HSE06. The tests and other runs of ours that the methods' notes cite mostly used earlier builds of the programs."], "on r²SCAN": ["Aligned by the mean electrostatic potential, HSE06's valence-band top lies 0.94 eV below r²SCAN's, and its conduction-band bottom 0.34 eV above r²SCAN's, whose gap is 2.48 eV with the supercell's settings. Unless it is said below, a deep level stays put while those edges move, so its depth changes by that edge's shift.", "With r²SCAN, VASP also relaxed the states that are stable or nearly so in a larger supercell, of 234 atoms whose images lie 13.5 Å apart, and corrected them likewise. That changed their energies by −0.03 eV at +1. The results include those changes, while the structures are the first cell's. Any other charge takes the change of the nearest one that was repeated. Counting from the valence-band top, the first cell alone gave (+1/0) shallow, about 0.022 eV from the conduction-band bottom by a hydrogen-like model.", "The level (+1/0) is shallow: no deeper state of its electron was found by a search that began in PBEsol, and a hydrogen-like model with a calculated band mass of 0.27 free-electron masses binds it by roughly 0.022 eV.", "At a charge of +1, it has 3 Ge at 2.01 to 2.05 Å and 1 O at 2.41 Å, where O had 3 Ge at 1.88 to 1.91 Å and 1 O at 2.42 Å.", "F₂ and O₂ are taken as no richer than at 1000 K and 1 bar, and all else is at 0 K. With the Fermi level less than 2.24 eV above the valence-band top its energy is below zero, so it would form until it had pushed the Fermi level back.", "HSE06 often makes so wide a gap too narrow, by a few tenths of an eV or, in the widest, by over 2 eV, so levels may lie further from one edge or both than is given, and one just inside the true gap may be missed. The edges' error also passes into the formation energies of charged states, and of those with a shallow or localised carrier.", "The chemical potentials rest on energies at 0 K in r²SCAN, by our DFT code, of the elements, the host and any competing phases, each relaxed within its symmetry and searched for lower magnetic states in small cells. Those phases were picked from lists of known and predicted crystals by earlier calculations and learned potentials' estimates, so one may have been missed. Unmeasured cells that seem to be only the host with a little of the guest weren't counted."], "on HSE06": ["Our DFT code then relaxed the perfect cell and two of the defect's structures in HSE06, on the same lattice. The perfect cell's atoms moved by up to 0.01 Å, which gained 0.04 eV, and the defect's structures were given the same moves beforehand. The valence-band top and the gap of 3.78 eV are HSE06's by our DFT code for the crystal's own cell, whose atoms were relaxed likewise, but on a k-mesh and with its symmetry kept. That widened the gap by 0.02 eV.", "At each structure's end our DFT code searched for a lower electronic state, with the net spin free. The atoms were held in that search, so it can miss a state that is lower only once they have moved. For the states that count it found none more than 0.03 eV lower.", "With r²SCAN, VASP also relaxed the states that are stable or nearly so in a larger supercell, of 234 atoms whose images lie 13.5 Å apart, and corrected them likewise. That changed their energies by −0.03 eV at +1. HSE06 wasn't run in that cell, and its energies at those charges are given the same changes. Any other charge takes the change of the nearest one that was repeated.", "As the Fermi level rises through the gap, the defect's charge goes from +1 to 0. (+1/0) is shallow: no deeper state of its electron was found, and a hydrogen-like model with a calculated band mass of 0.27 free-electron masses binds it by roughly 0.022 eV. No negative state was found to be stable in the gap.", "Counting from the valence-band top, the study from r²SCAN's energies, in HSE06's gap of 3.76 eV on r²SCAN's structure, has (+1/0) shallow, about 0.022 eV from the conduction-band bottom by a hydrogen-like model.", "At a charge of +1, it has 3 Ge at 2.01 to 2.07 Å and 1 O at 2.39 Å, where O had 3 Ge at 1.87 to 1.92 Å and 1 O at 2.40 Å.", "In HSE06 some of the charge is in a band at a charge of 0, so that state is left out.", "The defect's own relaxation in HSE06 gained 0.02 eV at +1.", "These further numbers aren't settled. A state at a charge of 0 isn't counted, since some of the charge is in a band. If it is counted, then by HSE06's own states, at +1 and 0, (+1/0) lies 0.72 eV inside the conduction band. The energy of so spread an electron depends on the cell. At its one k-point, the perfect crystal's lowest empty level lies 1.06 eV above the conduction-band bottom, and the electron gains up to 0.15 eV by exchange with itself.", "A shallow level's depth isn't the hybrid's own, since the model takes the mass and permittivity that the study in r²SCAN used. HSE06 often makes so wide a gap too narrow, by a few tenths of an eV or, in the widest, by over 2 eV, so levels may lie further from one edge or both than is given, and one just inside the true gap may be missed."], "on DD-RSH-CAM": ["Our DFT code then relaxed the perfect cell and two of the defect's structures in DD-RSH-CAM, on the same lattice. The perfect cell's atoms moved by up to 0.01 Å, which gained 0.12 eV, and the defect's structures were given the same moves beforehand. The valence-band top and the gap of 5.19 eV are DD-RSH-CAM's by our DFT code for the crystal's own cell, whose atoms were relaxed likewise, but on a k-mesh and with its symmetry kept. That widened the gap by 0.04 eV. DD-RSH-CAM's share of exact exchange falls from 100% at short range to 25% at long range, which is the inverse of the crystal's electronic permittivity, and is half way between at 0.3 Å.", "At each structure's end our DFT code searched for a lower electronic state, with the net spin free. The atoms were held in that search, so it can miss a state that is lower only once they have moved. For the states that count it found none more than 0.03 eV lower.", "With r²SCAN, VASP also relaxed the states that are stable or nearly so in a larger supercell, of 234 atoms whose images lie 13.5 Å apart, and corrected them likewise. That changed their energies by −0.03 eV at +1. DD-RSH-CAM wasn't run in that cell, and its energies at those charges are given the same changes. Any other charge takes the change of the nearest one that was repeated.", "As the Fermi level rises through the gap, the defect's charge goes from +1 to 0. (+1/0) is shallow: no deeper state of its electron was found, and a hydrogen-like model with a calculated band mass of 0.27 free-electron masses binds it by roughly 0.022 eV. No negative state was found to be stable in the gap.", "Counting from the valence-band top, the study from r²SCAN's energies, in HSE06's gap of 3.8 eV, has (+1/0) shallow, about 0.022 eV from the conduction-band bottom by a hydrogen-like model.", "At a charge of +1, it has 3 Ge at 2.01 to 2.08 Å and 1 O at 2.38 Å, where O had 3 Ge at 1.87 to 1.92 Å and 1 O at 2.40 Å.", "In DD-RSH-CAM some of the charge is in a band at a charge of 0, so that state is left out.", "The defect's own relaxation in DD-RSH-CAM gained 0.03 eV at +1.", "These further numbers aren't settled. A state at a charge of 0 isn't counted, since some of the charge is in a band. If it is counted, then by DD-RSH-CAM's own states, at +1 and 0, (+1/0) lies 0.50 eV inside the conduction band. The energy of so spread an electron depends on the cell. At its one k-point, the perfect crystal's lowest empty level lies 1.17 eV above the conduction-band bottom, and the electron gains up to 0.46 eV by exchange with itself.", "A shallow level's depth isn't the hybrid's own, since the model takes the mass and permittivity that the study in r²SCAN used. In our tests on oxides of Zn, Cd or main-group metals, DD-RSH-CAM's gap was usually wider than the measured one, in nine of them by 0.7 eV on average. So this gap may be too wide, and levels may lie nearer one edge or both than is given."]}, "run_times": ["HSE06 single point, with a search for lower states, in our DFT code (96 atoms): 311 s on 8 vCPUs (AMD EPYC).", "HSE06 relaxation, with a search for lower states, in our DFT code, 3 runs (96 atoms): 208 to 1,048 s each on 8 vCPUs (AMD EPYC, Intel Xeon).", "HSE06 band edges of the host in our DFT code (6 atoms): 5 s on 16 vCPUs (AMD EPYC).", "HSE06 relaxation of the host's own cell in our DFT code (6 atoms): 18 s on 8 vCPUs (AMD EPYC).", "HSE06 band edges of the host in our DFT code (6 atoms): 11 s on 8 vCPUs (AMD EPYC).", "DD-RSH-CAM single point, with a search for lower states, in our DFT code (96 atoms): 430 s on 8 vCPUs (AMD EPYC).", "DD-RSH-CAM relaxation, with a search for lower states, in our DFT code, 3 runs (96 atoms): 293 to 832 s each on 8 vCPUs (AMD EPYC).", "DD-RSH-CAM band edges of the host in our DFT code (6 atoms): 8 s on 16 vCPUs (AMD EPYC).", "DD-RSH-CAM relaxation of the host's own cell in our DFT code (6 atoms): 23 s on 8 vCPUs (AMD EPYC).", "DD-RSH-CAM band edges of the host in our DFT code (6 atoms): 26 s on 8 vCPUs (AMD EPYC).", "HSE06 single point of a reference in our DFT code, 2 runs (2 atoms): 5 to 10 s each on 8 vCPUs (AMD EPYC).", "r²SCAN single point, with a search for lower states, in our DFT code, 2 runs (96 atoms): 53 to 125 s each on 8 vCPUs (AMD EPYC, Intel Xeon).", "r²SCAN single point of a reference in our DFT code, 2 runs (2 atoms): 5 to 12 s each on 8 vCPUs (AMD EPYC)."]}